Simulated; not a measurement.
{"formula": "GeSi", "space_group": "F-43m", "property": "a dopant's or impurity's charge states, levels and formation energy", "of": {"defect": "Pd on Ge's site"}, "series": ["Guests on Ge's site in GeSi (F-43m)", "Pd on Ge's site in different crystals"], "results": {"r²SCAN": {"method": {"name": "r²SCAN supercell at one k-point, searched from several starting structures in PBEsol, corrected for its size, and set against HSE06's band edges, with the energies of the states that are stable or nearly so from a larger supercell of 128 atoms at four k-points", "program": "VASP 6.6.1 for the supercells and the alignment of the band edges, and our DFT code for the host's permittivities, gap in HSE06 and competing phases, with our own scripts for the search, the relaxations and the size correction", "known_error": "As it's run here, against 33 measured levels of 4d and 5d metals on a site (21 in Si or Ge), this method was 0.18 eV off on average, or 14% of the gap (35% at worst), and mostly too high, where guessing mid-gap is 26% off. Any that it didn't find in the gap (5) count as at its edge. That passed our mark. The tests of the method as it's run here weren't blind: the calculation, and our rules for which values count, were refined after results on those cases had been seen, though nothing was fitted to them. Formation energies were checked only for 8 interstitial 3d metals in Si, and were 0.43 eV (16%) from measured ones on average, and mostly too low.", "formation_energies": "They are VASP's, all raised by 0.02 eV, which is our DFT code's difference from it on single points at a charge of 0, each with its own elements. That is because VASP's PAW files here are lighter."}, "values": {"host_band_gap_in_HSE06_eV": 1.09, "stable_charges": [1, 0, -1, -2], "transition_levels": [{"charges": "+1/0", "above_valence_band_eV": 0.21, "below_conduction_band_eV": 0.89}, {"charges": "0/-1", "above_valence_band_eV": 0.7, "below_conduction_band_eV": 0.4}, {"charges": "-1/-2", "above_valence_band_eV": 1.07, "below_conduction_band_eV": 0.02}], "formation_energy_with_fermi_level_at_valence_band_top_eV": {"+2": 2.21, "+1": 1.8, "0": 2.01, "-1": 2.71, "-2": 3.79, "-3": 5.58}, "formation_energy_with_fermi_level_in_mid_gap_eV": 2.01, "growth_for_these_energies": {"favours_the_defect": "most", "chemical_potentials_from_elements_at_0_K_eV": {"Pd": -1.02, "Ge": 0.0}, "in_equilibrium_with": ["the phases into which the crystal would decompose, in its place", "elemental Ge", "elemental Si", "solid Pd₂Si from the Materials Project"]}, "unpaired_electrons": {"+1": 1, "0": 0, "-1": 1, "-2": 0}, "capture_of_a_carrier": {"check_of_the_relaxation_energy": {"method": "r²SCAN in VASP, on its own structures, corrected for each cell's size", "in_the_first_supercell_at_one_k_point_eV": 0.14, "in_128_atoms_with_four_k_points_eV": 0.07, "note": "With those four the defect's level is a partly filled band, which can hide a real Jahn–Teller distortion, so that cell's value may itself be too low."}, "doubt": "In r²SCAN a larger supercell with four k-points makes the relaxation energy 50% lower. With those four the defect's level is a partly filled band, which can hide a real Jahn–Teller distortion, so that cell's value may itself be too low. Neither cell's value is known to be right. This capture's own is the first cell's, so it and the distance, Huang–Rhys factor, barrier and emission that go with it can't be trusted. The zero-phonon line doesn't depend on it.", "charge_before": -1, "captures": "hole", "zero_phonon_line_eV": 0.7, "relaxation_energy_eV": 0.14, "mean_phonon_energy_meV": 33, "huang_rhys_factor": null, "classical_barrier_to_nonradiative_capture_eV": null, "emission_peak_if_radiative_eV": null, "emission_width_at_300_K_eV": null}}, "bader_charges": {"method": "Bader's partition of r²SCAN's density in our DFT code, on VASP's structures and spins, in units of e. They are usually much smaller than formal charges.", "by_the_cell's_charge": {"+1": {"guest": -0.93, "atom_that_it_replaces": -0.34, "nearest_neighbours": [{"element": "Si", "count": 4, "mean_charge": 0.47, "in_the_perfect_crystal": 0.34}]}, "0": {"guest": -1.03, "atom_that_it_replaces": -0.34, "nearest_neighbours": [{"element": "Si", "count": 4, "mean_charge": 0.51, "in_the_perfect_crystal": 0.34}]}, "−1": {"guest": -1.15, "atom_that_it_replaces": -0.34, "nearest_neighbours": [{"element": "Si", "count": 4, "mean_charge": 0.56, "in_the_perfect_crystal": 0.34}]}, "−2": {"guest": -1.31, "atom_that_it_replaces": -0.34, "nearest_neighbours": [{"element": "Si", "count": 4, "mean_charge": 0.63, "in_the_perfect_crystal": 0.34}]}}}, "second_code": {"method": "Our DFT code repeated the stable states in r²SCAN as single points on VASP's structures and spins, with its own PAW files and its own energies of the elements. It then searched each for a lower electronic state, with the spin free and the atoms held. The structures, the band edges, any change in a larger supercell and any hydrogen-like estimate are taken from the first calculation, so those aren't checked.", "levels_above_valence_band": {"(+1/0)": {"VASP_eV": 0.21, "dft_eV": 0.22, "difference_as_percent_of_the_gap": 0.9}, "(0/−1)": {"VASP_eV": 0.7, "dft_eV": 0.69, "difference_as_percent_of_the_gap": -0.4}, "(−1/−2)": {"VASP_eV": 1.07, "dft_eV": 1.06, "difference_as_percent_of_the_gap": -0.9}}, "formation_energy_from_the_elements_in_mid_gap": {"VASP_eV": 0.97, "dft_eV": 0.99, "difference_as_percent": 2.3}, "search_by_charge": {"+1": "It found no state more than 0.05 eV lower.", "0": "It found no state more than 0.05 eV lower.", "−1": "It found no state more than 0.05 eV lower.", "−2": "It found no state more than 0.05 eV lower."}}, "g0w0": {"method": "Our DFT code ran G₀W₀ from r²SCAN, without spin–orbit coupling, on the host's own cell, with a k-mesh of 4×4×4, and on the defect's closed shells, with the supercell's 54 sites and one k-point. A closed shell's quasiparticle gives the level with the atoms held, and our own code corrects that for the cell's size, taking its charge as a point. VASP's energy of the relaxation that follows is added where an electron leaves, and subtracted where one arrives. A level that takes several electrons at once is the mean of its steps. These levels weren't converged in the cell's size or checked against measurements, and a d or f level can depend strongly on the functional from which G₀W₀ starts.", "host's_gap_eV": 1.18, "levels": {"(0/−1)": {"r²SCAN's_level_as_percent_of_HSE06's_gap": 64, "G₀W₀'s_level_above_its_valence_band_eV": 0.72, "as_percent_of_its_gap": 61, "steps": [{"from_charge": 0, "to_charge": -1, "G₀W₀'s_level_with_the_atoms_held_eV": 0.96, "r²SCAN's_relaxation_energy_eV": 0.17, "change_in_a_larger_supercell_eV": -0.07}]}, "(−1/−2)": {"r²SCAN's_level_as_percent_of_HSE06's_gap": 98, "G₀W₀'s_level_above_its_valence_band_eV": 1.15, "as_percent_of_its_gap": 98, "steps": [{"from_charge": -2, "to_charge": -1, "G₀W₀'s_level_with_the_atoms_held_eV": 0.96, "r²SCAN's_relaxation_energy_eV": 0.17, "change_in_a_larger_supercell_eV": 0.03}]}}}}, "HSE06": {"method": {"name": "HSE06 supercell at one k-point, with the atoms relaxed from where r²SCAN left them after a search in PBEsol, and corrected for its size, with r²SCAN's changes of energy in a larger supercell of 128 atoms at four k-points", "program": "Our DFT code, after the semilocal runs in VASP 6.6.1, with our own scripts for the search, the relaxations and the size correction", "known_error": "As it's run here, against 33 measured levels of 4d and 5d metals on a site (21 in Si or Ge), this method was 0.12 eV off on average, or 10% of the gap (32% at worst), and mostly too high, where guessing mid-gap is 26% off. Any that it didn't find in the gap (6) count as at its edge. That passed our mark. The tests of the method as it's run here weren't blind: the calculation, and our rules for which values count, were refined after results on those cases had been seen, though nothing was fitted to them."}, "values": {"host_band_gap_eV": 1.09, "stable_charges": [1, 0, -1, -2], "transition_levels": [{"charges": "+1/0", "above_valence_band_eV": 0.14, "below_conduction_band_eV": 0.96}, {"charges": "0/-1", "above_valence_band_eV": 0.65, "below_conduction_band_eV": 0.44}, {"charges": "-1/-2", "above_valence_band_eV": 1.0, "below_conduction_band_eV": 0.09}], "capture_of_a_carrier": {"check_of_the_relaxation_energy": {"method": "r²SCAN in VASP, on its own structures, corrected for each cell's size", "in_the_first_supercell_at_one_k_point_eV": 0.14, "in_128_atoms_with_four_k_points_eV": 0.07, "note": "With those four the defect's level is a partly filled band, which can hide a real Jahn–Teller distortion, so that cell's value may itself be too low."}, "doubt": "In r²SCAN a larger supercell with four k-points makes the relaxation energy 50% lower. With those four the defect's level is a partly filled band, which can hide a real Jahn–Teller distortion, so that cell's value may itself be too low. Neither cell's value is known to be right. This capture's own is the first cell's, so it and the distance, Huang–Rhys factor, barrier and emission that go with it can't be trusted. The zero-phonon line doesn't depend on it.", "charge_before": -1, "captures": "hole", "zero_phonon_line_eV": 0.65, "relaxation_energy_eV": 0.18, "mean_phonon_energy_meV": 33, "huang_rhys_factor": null, "classical_barrier_to_nonradiative_capture_eV": null, "emission_peak_if_radiative_eV": null, "emission_width_at_300_K_eV": null}}}, "DD-RSH-CAM": {"method": {"name": "DD-RSH-CAM supercell at one k-point, with the atoms relaxed from where r²SCAN left them after a search in PBEsol, and corrected for its size, with r²SCAN's changes of energy in a larger supercell of 128 atoms at four k-points", "program": "Our DFT code, after the semilocal runs in VASP 6.6.1, with our own scripts for the search, the relaxations and the size correction", "known_error": "As it's run here, against 31 measured levels of 4d and 5d metals on a site (21 in Si or Ge), this method was 0.17 eV off on average, or 13% of the gap (32% at worst), and mostly too high, where guessing mid-gap is 25% off. Any that it didn't find in the gap (6) count as at its edge. That passed our mark. It gave no value for 2 more. The tests of the method as it's run here weren't blind: the calculation, and our rules for which values count, were refined after results on those cases had been seen, though nothing was fitted to them."}, "values": {"host_band_gap_eV": 1.01, "stable_charges": [1, 0, -1, -2], "transition_levels": [{"charges": "+1/0", "above_valence_band_eV": 0.13, "below_conduction_band_eV": 0.88}, {"charges": "0/-1", "above_valence_band_eV": 0.65, "below_conduction_band_eV": 0.35}, {"charges": "-1/-2", "above_valence_band_eV": 0.98, "below_conduction_band_eV": 0.03}], "capture_of_a_carrier": {"check_of_the_relaxation_energy": {"method": "r²SCAN in VASP, on its own structures, corrected for each cell's size", "in_the_first_supercell_at_one_k_point_eV": 0.14, "in_128_atoms_with_four_k_points_eV": 0.07, "note": "With those four the defect's level is a partly filled band, which can hide a real Jahn–Teller distortion, so that cell's value may itself be too low."}, "doubt": "In r²SCAN a larger supercell with four k-points makes the relaxation energy 50% lower. With those four the defect's level is a partly filled band, which can hide a real Jahn–Teller distortion, so that cell's value may itself be too low. Neither cell's value is known to be right. This capture's own is the first cell's, so it and the distance, Huang–Rhys factor, barrier and emission that go with it can't be trusted. The zero-phonon line doesn't depend on it.", "charge_before": -1, "captures": "hole", "zero_phonon_line_eV": 0.65, "relaxation_energy_eV": 0.18, "mean_phonon_energy_meV": 33, "huang_rhys_factor": null, "classical_barrier_to_nonradiative_capture_eV": null, "emission_peak_if_radiative_eV": null, "emission_width_at_300_K_eV": null}}}}, "agreement": "The functionals r²SCAN, HSE06 and DD-RSH-CAM agree that this defect can turn positive (a donor level) or negative (an acceptor level), and that it is stable at a charge of +1, 0, −1 and −2. A level counts here however deep it is, and needn't dope the crystal. Of the levels that can be compared, (+1/0) differs most: r²SCAN, HSE06 and DD-RSH-CAM put it 19%, 13% and 13% of the way up their gaps, and differ by 6% of the gap. These results aren't independent: the hybrids start from r²SCAN's structures and spins, or from each other's, and try no other charge, and r²SCAN takes HSE06's band edges.", "formation_energy_from_the_elements_in_mid_gap": {"about": "The guest comes from its element at 0 K, and any atom that it replaces returns to its own, so no compound limits their chemical potentials. The Fermi level is in the middle of HSE06's gap, and each method has its own lowest charge there. The elements have r²SCAN's structures and magnetic orders in each method, but for weak moments and moves worth under 0.05 eV, and any change that r²SCAN found in a larger supercell is added in each. Unless it's noted otherwise, the r²SCAN and rev-vdW-DF2 values are VASP's, shifted by our DFT code's difference from it on single points in r²SCAN. The HSE06 value comes from the same code and supercells as its levels, with no dispersion forces. The rev-vdW-DF2 value comes from single points in VASP on r²SCAN's structures and spins, at each charge within 0.5 eV of the lowest in r²SCAN. HSE06's and rev-vdW-DF2's formation energies haven't been checked against measurements. HSE06's value rests on elemental Pd, and a hybrid is poorly suited to a metal with partly filled d bands.", "r²SCAN": {"program": "VASP, shifted towards our DFT code", "charge": 0, "energy_eV": 0.99}, "HSE06": {"program": "our DFT code", "charge": 0, "energy_eV": 0.99, "by_charge_with_fermi_level_at_valence_band_top_eV": {"+1": 0.86, "0": 0.99, "−1": 1.65, "−2": 2.65}}, "rev-vdW-DF2": {"program": "VASP, shifted towards our DFT code", "charge": 0, "energy_eV": 0.75}, "agreement": {"on_the_sign": "they agree", "spread_eV": 0.24, "spread_as_percent_of_the_mean_size": 26}}, "explaining_quantities": {"about": "These are for the first supercell, and the charges that came out stable, except those whose energy is only an estimate. Each functional relaxes from the last one's structure, and stops once it's predicted to gain under 8 meV more (16 in r²SCAN, after its first step), so distances may be a few hundredths of an Å off its own minimum, or still the last one's. One k-point can split bonds that should be equal, by as much as 6% for a soft centre in a narrow gap, and so a splitting of that size doesn't show a real distortion. A guest's move off its site may be false too. Orbitals are Kohn–Sham ones at the supercell's one k-point, which misses the band edges, and count from that functional's own valence-band top with no correction for the cell's charge, so they aren't transition levels. The nearest atoms needn't all be bonded.", "host_band_edges_on_r²SCAN's_structure_with_the_mean_potentials_aligned": {"r²SCAN": {"valence_band_top_eV": 0.0, "conduction_band_bottom_eV": 0.78}, "HSE06": {"valence_band_top_eV": -0.21, "conduction_band_bottom_eV": 0.89}}, "host_static_permittivity_in_r²SCAN_principal_values": [13.0, 13.0, 13.0], "r²SCAN": {"moments_and_shares": "within VASP's atomic spheres", "nearest_atoms_of_the_replaced_atom_Å": {"Si": [2.4, 2.4, 2.41, 2.4]}, "by_charge": {"+1": {"nearest_atoms_Å": {"Si": [2.36, 2.37, 2.39, 2.4]}, "guest_off_its_site_Å": 0.06, "largest_move_of_a_host_atom_Å": 0.11, "the_cell's_moment_μB": 1, "moment_on_the_guest_μB": 0.17, "highest_filled_orbital": {"eV": -0.41, "percent_on_the_guest": 24}, "lowest_empty_orbital": {"eV": 0.05, "percent_on_the_guest": 34}}, "0": {"nearest_atoms_Å": {"Si": [2.31, 2.32, 2.37, 2.38]}, "guest_off_its_site_Å": 0.22, "largest_move_of_a_host_atom_Å": 0.24, "the_cell's_moment_μB": 0, "highest_filled_orbital": {"eV": -0.28, "percent_on_the_guest": 27}, "lowest_empty_orbital": {"eV": 0.59, "percent_on_the_guest": 34}}, "-1": {"nearest_atoms_Å": {"Si": [2.31, 2.31, 2.33, 2.33]}, "guest_off_its_site_Å": 0.18, "largest_move_of_a_host_atom_Å": 0.19, "the_cell's_moment_μB": 1, "moment_on_the_guest_μB": 0.2, "highest_filled_orbital": {"eV": 0.34, "percent_on_the_guest": 34}, "lowest_empty_orbital": {"eV": 0.69, "percent_on_the_guest": 35}}, "-2": {"nearest_atoms_Å": {"Si": [2.28, 2.28, 2.3, 2.3]}, "guest_off_its_site_Å": 0.09, "largest_move_of_a_host_atom_Å": 0.26, "the_cell's_moment_μB": 0, "highest_filled_orbital": {"eV": 0.39, "percent_on_the_guest": 34}, "lowest_empty_orbital": {"eV": 1.18, "percent_on_the_guest": 33}}}}, "HSE06": {"moments_and_shares": "Hirshfeld's and Voronoi's, in our DFT code", "nearest_atoms_of_the_replaced_atom_Å": {"Si": [2.4, 2.4, 2.41, 2.4]}, "by_charge": {"+1": {"nearest_atoms_Å": {"Si": [2.37, 2.38, 2.4, 2.41]}, "guest_off_its_site_Å": 0.07, "largest_move_of_a_host_atom_Å": 0.12, "the_cell's_moment_μB": 1, "moment_on_the_guest_μB": 0.21, "highest_filled_orbital": {"eV": -0.45, "percent_on_the_guest": 15}, "lowest_empty_orbital": {"eV": 0.38, "percent_on_the_guest": 20}}, "0": {"nearest_atoms_Å": {"Si": [2.31, 2.32, 2.38, 2.38]}, "guest_off_its_site_Å": 0.25, "largest_move_of_a_host_atom_Å": 0.27, "the_cell's_moment_μB": 0, "highest_filled_orbital": {"eV": -0.36, "percent_on_the_guest": 14}, "lowest_empty_orbital": {"eV": 0.94, "percent_on_the_guest": 21}}, "-1": {"nearest_atoms_Å": {"Si": [2.31, 2.31, 2.33, 2.33]}, "guest_off_its_site_Å": 0.18, "largest_move_of_a_host_atom_Å": 0.2, "the_cell's_moment_μB": 1, "moment_on_the_guest_μB": 0.24, "highest_filled_orbital": {"eV": 0.28, "percent_on_the_guest": 20}, "lowest_empty_orbital": {"eV": 1.01, "percent_on_the_guest": 21}}, "-2": {"nearest_atoms_Å": {"Si": [2.27, 2.27, 2.3, 2.3]}, "guest_off_its_site_Å": 0.08, "largest_move_of_a_host_atom_Å": 0.27, "the_cell's_moment_μB": 0, "highest_filled_orbital": {"eV": 0.28, "percent_on_the_guest": 19}, "lowest_empty_orbital": {"eV": 1.53, "percent_on_the_guest": 20}}}}, "DD-RSH-CAM": {"moments_and_shares": "Hirshfeld's and Voronoi's, in our DFT code", "nearest_atoms_of_the_replaced_atom_Å": {"Si": [2.4, 2.4, 2.41, 2.4]}, "by_charge": {"+1": {"nearest_atoms_Å": {"Si": [2.36, 2.37, 2.39, 2.4]}, "guest_off_its_site_Å": 0.07, "largest_move_of_a_host_atom_Å": 0.12, "the_cell's_moment_μB": 1, "moment_on_the_guest_μB": 0.2, "highest_filled_orbital": {"eV": -0.43, "percent_on_the_guest": 14}, "lowest_empty_orbital": {"eV": 0.35, "percent_on_the_guest": 19}}, "0": {"nearest_atoms_Å": {"Si": [2.3, 2.31, 2.37, 2.37]}, "guest_off_its_site_Å": 0.25, "largest_move_of_a_host_atom_Å": 0.27, "the_cell's_moment_μB": 0, "highest_filled_orbital": {"eV": -0.36, "percent_on_the_guest": 13}, "lowest_empty_orbital": {"eV": 0.92, "percent_on_the_guest": 19}}, "-1": {"nearest_atoms_Å": {"Si": [2.3, 2.31, 2.32, 2.32]}, "guest_off_its_site_Å": 0.18, "largest_move_of_a_host_atom_Å": 0.2, "the_cell's_moment_μB": 1, "moment_on_the_guest_μB": 0.24, "highest_filled_orbital": {"eV": 0.28, "percent_on_the_guest": 18}, "lowest_empty_orbital": {"eV": 0.97, "percent_on_the_guest": 20}}, "-2": {"nearest_atoms_Å": {"Si": [2.27, 2.27, 2.29, 2.29]}, "guest_off_its_site_Å": 0.08, "largest_move_of_a_host_atom_Å": 0.27, "the_cell's_moment_μB": 0, "highest_filled_orbital": {"eV": 0.28, "percent_on_the_guest": 18}, "lowest_empty_orbital": {"eV": 1.5, "percent_on_the_guest": 18}}}}}, "structure": {"host": {"relaxed_in": "r²SCAN", "relaxed_by": "our DFT code", "cell": {"a": 5.547}, "sites": [["Ge", "4a", 0, 0, 0], ["Si", "4c", 0.25, 0.25, 0.25]], "starting_structure": "a calculated one from the Materials Project"}, "defect_in_r²SCAN": {"supercell_vectors_Å": [[-8.32, 0.0, 8.32], [0.0, 8.32, 8.32], [-8.32, 8.32, 0.0]], "the_16_nearest_atoms_from_the_guest_by_charge_Å": {"+1": [["Si", 1.42, 1.23, 1.43], ["Si", -1.41, 1.26, -1.43], ["Si", -1.36, -1.4, 1.39], ["Si", 1.38, -1.4, -1.37], ["Ge", 2.77, 2.69, -0.01], ["Ge", -2.76, 2.69, 0.0], ["Ge", -0.01, 2.69, 2.77], ["Ge", 0.01, 2.69, -2.78], ["Ge", -2.76, -2.79, -0.01], ["Ge", -2.78, 0.0, 2.79], ["Ge", -0.01, -2.8, -2.77], ["Ge", 2.78, 0.0, -2.78], ["Ge", 2.77, -2.8, 0.01], ["Ge", 0.01, -2.8, 2.78], ["Ge", -2.8, -0.07, -2.81], ["Ge", 2.81, -0.07, 2.81]], "0": [["Si", 1.47, 0.97, 1.49], ["Si", -1.47, 1.0, -1.49], ["Si", -1.3, -1.48, 1.32], ["Si", 1.31, -1.48, -1.32], ["Ge", 2.77, 2.49, 0.04], ["Ge", 0.04, 2.49, 2.78], ["Ge", -2.78, 2.5, -0.06], ["Ge", -0.06, 2.5, -2.79], ["Ge", -2.77, -0.16, 2.76], ["Ge", 2.76, -0.16, -2.77], ["Ge", -2.74, -2.93, 0.0], ["Ge", 2.74, -2.94, -0.01], ["Ge", -0.01, -2.94, 2.75], ["Ge", 0.0, -2.94, -2.75], ["Ge", -2.86, -0.27, -2.86], ["Ge", 2.87, -0.27, 2.87]], "-1": [["Si", 1.42, 1.1, 1.45], ["Si", -1.42, 1.12, -1.44], ["Si", -1.24, -1.51, 1.27], ["Si", 1.26, -1.5, -1.26], ["Ge", 2.77, 2.57, 0.05], ["Ge", -2.77, 2.57, -0.06], ["Ge", 0.05, 2.58, 2.78], ["Ge", -0.05, 2.58, -2.78], ["Ge", -2.71, -0.15, 2.72], ["Ge", 2.72, -0.15, -2.72], ["Ge", -2.81, -0.18, -2.81], ["Ge", 2.82, -0.18, 2.82], ["Ge", -2.73, -2.92, 0.01], ["Ge", 2.74, -2.92, -0.01], ["Ge", 0.01, -2.92, -2.74], ["Ge", 0.0, -2.92, 2.75]], "-2": [["Si", 1.19, -1.51, -1.23], ["Si", -1.2, -1.51, 1.21], ["Si", -1.34, 1.27, -1.37], ["Si", 1.34, 1.28, 1.36], ["Ge", 2.67, -0.11, -2.68], ["Ge", -2.68, -0.11, 2.67], ["Ge", -2.77, 2.69, -0.06], ["Ge", 2.76, 2.7, 0.05], ["Ge", -0.05, 2.7, -2.78], ["Ge", 0.05, 2.71, 2.77], ["Ge", 2.75, -0.02, 2.75], ["Ge", -2.75, -0.03, -2.76], ["Ge", 2.73, -2.86, -0.02], ["Ge", -2.74, -2.87, 0.0], ["Ge", -0.01, -2.87, 2.75], ["Ge", -0.01, -2.88, -2.76]]}}}, "notes": {"on all the methods": ["Charges from +2 to −4 were calculated, in a supercell of 54 atoms whose images lie 11.8 Å apart. There, at one mean-value k-point, away from Γ, VASP relaxed 65 defect structures with PBEsol, and then, with r²SCAN, the best at each charge that the defect held. A relaxation stops, often at its first step in the second functional, once it is predicted to gain under 4 meV more in the first or 8 meV in the second (16 after its first step), and that gain is counted. One that runs out of steps may have up to 50 meV left. The size correction (after Kumagai and Oba) uses a static permittivity of 13.0. Of the structures in PBEsol, 36 began from random distortions, at charges of +2, +1, 0, −1 and −2. Where PBEsol left other forms near the best there, the lowest few were relaxed in r²SCAN too. That stage found no clearly lower state that is counted. Since the first supercell's size can decide between close structures, one more of them, at a charge of +1, was relaxed in r²SCAN in a larger one too. No clearly lower state came of that.", "Only the nearest neighbours are listed, so longer bonds may be left out.", "Every value leaves out spin–orbit coupling, which in r²SCAN narrows the host's gap by 0.06 eV (7%).", "The host was relaxed with its symmetry kept. On a coarser k-mesh that both codes took, VASP's gap with the supercell's PAW files differs from our DFT code's in HSE06 by +0.009 eV (+0.9%), and in DD-RSH-CAM by +0.058 eV (+5.8%). The conduction-band bottom is set by our DFT code's gap, so depths below it from VASP's cells would change by as much against VASP's own.", "DD-RSH-CAM's share of exact exchange comes from the electronic permittivity in r²SCAN, and wasn't made self-consistent. Fitted to the screening in the random-phase approximation on r²SCAN's bands, its inverse range is 1.22 Å⁻¹.", "The search can still miss a lower structure. In 91 settled defects of a random sample, twelve further random starting structures at each charge that they held lowered the least energy at some Fermi level by over 0.1 eV in 11, in r²SCAN's first supercell. The median of those falls was 0.4 eV (17% of the gap), and the largest 1.9 eV. Counting unstable charges too, 27 of 424 states fell by over 0.1 eV. This record's values include no such further random structures.", "To scale any error here, 0.1 eV is 9.1% of this crystal's gap in HSE06. The tests and other runs of ours that the methods' notes cite mostly used earlier builds of the programs."], "on r²SCAN": ["Aligned by the mean electrostatic potential, HSE06's valence-band top lies 0.21 eV below r²SCAN's, and its conduction-band bottom 0.11 eV above r²SCAN's, whose gap is 0.78 eV with the supercell's settings. Unless it is said below, a deep level stays put while those edges move, so its depth changes by that edge's shift.", "With r²SCAN, VASP also relaxed the states that are stable or nearly so in a larger supercell, of 128 atoms whose images lie 15.7 Å apart, and corrected them likewise. That changed their energies by +0.16 eV at +1, +0.40 eV at 0, +0.34 eV at −1 and +0.36 eV at −2. In that cell they and the perfect crystal were last relaxed with four k-points in place of one, which by itself changed their energies by up to 0.21 eV. The results include those changes, while the structures and the relaxation that follows a capture are the first cell's. Any other charge takes the change of the nearest one that was repeated. Counting from the valence-band top, the first cell alone gave (0/−1) at 0.76 eV; (−1/−2) at 1.05 eV. A still larger cell might move (+1/0) and the formation energy by up to as much again, either way.", "At a charge of −2, it has 4 Si at 2.29 Å, where Ge had 4 Si at 2.40 Å. At a charge of −1, with one unpaired electron and 36% of the atoms' spin on one Pd, it has 4 Si at 2.32 Å, where Ge had 4 Si at 2.40 Å. At a charge of 0, it has 4 Si at 2.31 to 2.38 Å, where Ge had 4 Si at 2.40 Å. At a charge of +1, with one unpaired electron and 51% of the atoms' spin on one Pd and one Si, it has 4 Si at 2.36 to 2.40 Å, where Ge had 4 Si at 2.40 Å.", "These energies put the crystal 14 meV per atom above its competing phases of other formulas, which is within the functional's error, so it is taken as level with them, which narrows the chemical potentials' range or fixes them.", "At a charge of −1 the defect can capture a hole from the valence-band top, which frees 0.70 eV. The atoms then move, by 2.2 amu^½ Å in mass-weighted distance, and give 0.14 eV to phonons. By the forces that set off that motion, the phonons' mean energy is 33 meV. Any error in HSE06's gap passes into these energies. This isn't the light of a transition within Pd's own d or f shells, which wasn't calculated. In our tests of an earlier version of this method in GaN, emission peaks were 0.15 to 0.9 eV too low, or 4 to 26% of its gap. In r²SCAN a larger supercell with four k-points makes the relaxation energy 50% lower. With those four the defect's level is a partly filled band, which can hide a real Jahn–Teller distortion, so that cell's value may itself be too low. Neither cell's value is known to be right. This capture's own is the first cell's, so it and the distance, Huang–Rhys factor, barrier and emission that go with it can't be trusted. The zero-phonon line doesn't depend on it.", "Where Pd has a partly filled d or f shell, its levels are less sure, since r²SCAN misplaces such a shell. That near the conduction-band bottom, and at so high a charge, (−1/−2) may not lie in the gap at all, given the error of the correction for the cell's size.", "With the Fermi level at the valence-band top, the formation energy is 7.98 eV at a charge of −4. By these runs that charge is never stable, and in a larger cell the defect may not keep it.", "At a charge of +2 and −3, where it isn't stable, the last carriers may be the band's own, which only so small a cell holds near the defect. The level (+1/0) lies inside r²SCAN's own valence band, and would leave the gap if it moved with that edge to HSE06's. The level (−1/−2) lies inside r²SCAN's own conduction band, and would leave the gap if it moved with that edge to HSE06's.", "The chemical potentials rest on energies at 0 K in r²SCAN, by our DFT code, of the elements, the host and any competing phases, each relaxed within its symmetry and searched for lower magnetic states in small cells. Those phases were picked from lists of known and predicted crystals by earlier calculations and learned potentials' estimates, so one may have been missed. Unmeasured cells that seem to be only the host with a little of the guest weren't counted."], "on HSE06": ["Our DFT code then relaxed the perfect cell and eight of the defect's structures in HSE06, on the same lattice. The perfect cell's atoms hardly moved. The valence-band top is the perfect cell's highest level, moved by HSE06's step from its k-point to the true top, and the gap of 1.1 eV is HSE06's by our DFT code.", "At each structure's end our DFT code searched for a lower electronic state, with the net spin free. The atoms were held in that search, so it can miss a state that is lower only once they have moved. For the states that count it found none more than 0.03 eV lower.", "With r²SCAN, VASP also relaxed the states that are stable or nearly so in a larger supercell, of 128 atoms whose images lie 15.7 Å apart, and corrected them likewise. That changed their energies by +0.16 eV at +1, +0.40 eV at 0, +0.34 eV at −1 and +0.36 eV at −2. In that cell they and the perfect crystal were last relaxed with four k-points in place of one, which by itself changed their energies by up to 0.21 eV. HSE06 wasn't run in that cell, and its energies at those charges are given the same changes. A still larger cell might move a level by up to as much again, either way. Any other charge takes the change of the nearest one that was repeated.", "As the Fermi level rises through the gap, the defect's charge goes from +1 to 0, then −1, then −2. (+1/0) lies 0.14 eV above the valence-band top and 0.96 eV below the conduction-band bottom. (0/−1) lies 0.65 eV above the valence-band top and 0.44 eV below the conduction-band bottom. (−1/−2) lies 1.00 eV above the valence-band top and 0.09 eV below the conduction-band bottom.", "Counting from the valence-band top, the study from r²SCAN's energies, in the same gap, has (+1/0) at 0.21 eV; (0/−1) at 0.70 eV; (−1/−2) at 1.08 eV.", "At a charge of −2, it has 4 Si at 2.27 to 2.30 Å, where Ge had 4 Si at 2.40 Å. At a charge of −1, with one unpaired electron and 36% of the atoms' spin on one Pd and one Si, it has 4 Si at 2.32 Å, where Ge had 4 Si at 2.40 Å. At a charge of 0, it has 4 Si at 2.31 to 2.38 Å, where Ge had 4 Si at 2.40 Å. At a charge of +1, with one unpaired electron and 56% of the atoms' spin on one Pd and two Si, it has 4 Si at 2.37 to 2.41 Å, where Ge had 4 Si at 2.40 Å.", "The defect's own relaxation in HSE06 gained 0.02 eV at +2, 0.01 eV at +1, 0.01 eV at 0, 0.00 eV at −1, 0.01 eV at −2, 0.01 eV at −3 and 0.10 eV at −4.", "At a charge of −1 the defect can capture a hole from the valence-band top, which frees 0.65 eV. The atoms then move, by 2.4 amu^½ Å in mass-weighted distance, and give 0.18 eV to phonons. By the forces that set off that motion, the phonons' mean energy is 33 meV. Any error in HSE06's gap passes into these energies. This isn't the light of a transition within Pd's own d or f shells, which wasn't calculated. This hybrid's light, as it's calculated here, wasn't checked against measurement. In r²SCAN a larger supercell with four k-points makes the relaxation energy 50% lower. With those four the defect's level is a partly filled band, which can hide a real Jahn–Teller distortion, so that cell's value may itself be too low. Neither cell's value is known to be right. This capture's own is the first cell's, so it and the distance, Huang–Rhys factor, barrier and emission that go with it can't be trusted. The zero-phonon line doesn't depend on it.", "Where Pd has a partly filled d or f shell, its levels are less sure, since its starting structures and spins come from semilocal functionals, and a hybrid too can misplace such a shell. That near the conduction-band bottom, and at so high a charge, (−1/−2) may not lie in the gap at all, given the error of the correction for the cell's size."], "on DD-RSH-CAM": ["Our DFT code then relaxed the perfect cell and eight of the defect's structures in DD-RSH-CAM, on the same lattice. The perfect cell's atoms hardly moved. The valence-band top is the perfect cell's highest level, moved by DD-RSH-CAM's step from its k-point to the true top, and the gap of 1.0 eV is DD-RSH-CAM's by our DFT code. DD-RSH-CAM's share of exact exchange falls from 100% at short range to 8% at long range, which is the inverse of the crystal's electronic permittivity, and is half way between at 0.4 Å.", "At each structure's end our DFT code searched for a lower electronic state, with the net spin free. The atoms were held in that search, so it can miss a state that is lower only once they have moved. For the states that count it found none more than 0.03 eV lower.", "With r²SCAN, VASP also relaxed the states that are stable or nearly so in a larger supercell, of 128 atoms whose images lie 15.7 Å apart, and corrected them likewise. That changed their energies by +0.16 eV at +1, +0.40 eV at 0, +0.34 eV at −1 and +0.36 eV at −2. In that cell they and the perfect crystal were last relaxed with four k-points in place of one, which by itself changed their energies by up to 0.21 eV. DD-RSH-CAM wasn't run in that cell, and its energies at those charges are given the same changes. A still larger cell might move a level by up to as much again, either way. Any other charge takes the change of the nearest one that was repeated.", "As the Fermi level rises through the gap, the defect's charge goes from +1 to 0, then −1, then −2. (+1/0) lies 0.13 eV above the valence-band top and 0.88 eV below the conduction-band bottom. (0/−1) lies 0.65 eV above the valence-band top and 0.35 eV below the conduction-band bottom. (−1/−2) lies 0.98 eV above the valence-band top and 0.03 eV below the conduction-band bottom.", "Counting from the valence-band top, the study from r²SCAN's energies, in HSE06's gap of 1.1 eV, has (+1/0) at 0.21 eV; (0/−1) at 0.70 eV; (−1/−2) at 1.08 eV. That puts (+1/0) 0.88 eV, (0/−1) 0.40 eV and (−1/−2) 0.02 eV below HSE06's conduction-band bottom.", "At a charge of −2, it has 4 Si at 2.27 to 2.29 Å, where Ge had 4 Si at 2.40 Å. At a charge of −1, with one unpaired electron and 35% of the atoms' spin on one Pd and one Si, it has 4 Si at 2.31 Å, where Ge had 4 Si at 2.40 Å. At a charge of 0, it has 4 Si at 2.30 to 2.37 Å, where Ge had 4 Si at 2.40 Å. At a charge of +1, with one unpaired electron and 55% of the atoms' spin on one Pd and two Si, it has 4 Si at 2.36 to 2.40 Å, where Ge had 4 Si at 2.40 Å.", "The defect's own relaxation in DD-RSH-CAM gained 0.01 eV at +2, 0.00 eV at +1, 0.01 eV at 0, 0.01 eV at −1, 0.01 eV at −2, 0.01 eV at −3 and 0.02 eV at −4.", "At a charge of −1 the defect can capture a hole from the valence-band top, which frees 0.65 eV. The atoms then move, by 2.4 amu^½ Å in mass-weighted distance, and give 0.18 eV to phonons. By the forces that set off that motion, the phonons' mean energy is 33 meV. Any error in DD-RSH-CAM's gap passes into these energies. This isn't the light of a transition within Pd's own d or f shells, which wasn't calculated. This hybrid's light, as it's calculated here, wasn't checked against measurement. In r²SCAN a larger supercell with four k-points makes the relaxation energy 50% lower. With those four the defect's level is a partly filled band, which can hide a real Jahn–Teller distortion, so that cell's value may itself be too low. Neither cell's value is known to be right. This capture's own is the first cell's, so it and the distance, Huang–Rhys factor, barrier and emission that go with it can't be trusted. The zero-phonon line doesn't depend on it.", "Where Pd has a partly filled d or f shell, its levels are less sure, since its starting structures and spins come from semilocal functionals, and a hybrid too can misplace such a shell. That near the conduction-band bottom, and at so high a charge, (−1/−2) may not lie in the gap at all, given the error of the correction for the cell's size."]}, "run_times": ["HSE06 single point, with a search for lower states, in our DFT code, 2 runs (54 atoms): 9 to 10 s each on one H200.", "HSE06 relaxation, with a search for lower states, in our DFT code, 6 runs (54 atoms): 16 to 29 s each on one H200.", "HSE06 band edges of the host in our DFT code (2 atoms): 5 s on 16 vCPUs (AMD EPYC).", "HSE06 relaxation, with a search for lower states, in our DFT code, 2 runs (54 atoms): 366 to 547 s each on 8 vCPUs (AMD EPYC, Intel Xeon).", "HSE06 relaxation, with a search for lower states, in our DFT code (54 atoms): 21 s on one H100.", "DD-RSH-CAM single point, with a search for lower states, in our DFT code, 2 runs (54 atoms): 13 to 24 s each on one H200.", "DD-RSH-CAM relaxation, with a search for lower states, in our DFT code, 6 runs (54 atoms): 18 to 59 s each on one H200.", "DD-RSH-CAM band edges of the host in our DFT code (2 atoms): 8 s on 16 vCPUs (AMD EPYC).", "DD-RSH-CAM relaxation, with a search for lower states, in our DFT code, 2 runs (54 atoms): 730 to 1,692 s each on 8 vCPUs (Intel Xeon).", "DD-RSH-CAM relaxation, with a search for lower states, in our DFT code (54 atoms): 32 s on one H100.", "HSE06 single point of a reference in our DFT code, 2 runs (1 to 2 atoms): 12 to 18 s each on 8 vCPUs (AMD EPYC).", "r²SCAN single point, with a search for lower states, in our DFT code, 5 runs (54 atoms): 26 to 96 s each on 8 vCPUs (AMD EPYC, Intel Xeon).", "r²SCAN single point of a reference in our DFT code, 2 runs (1 to 2 atoms): 3 to 4 s each on 8 vCPUs (AMD EPYC).", "G₀W₀ of the host in our DFT code (2 atoms): 6 s on 16 vCPUs (AMD EPYC).", "G₀W₀ of a doped supercell in our DFT code, 2 runs (54 atoms): 95 to 99 s each on 16 vCPUs (Intel Xeon)."]}